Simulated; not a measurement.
{"formula": "AgZr2(PO4)3", "space_group": "R-3c", "property": "Raman spectrum", "method": {"name": "harmonic modes at Γ, from force constants, Born charges and Raman tensors by perturbation theory in r²SCAN, with Placzek's formula for a powder's areas at 532 nm and 300 K, off resonance", "program": "The DFT code, with our own scripts for the modes, their symmetries and their areas", "known_error": "In our tests on 40 insulators, half of 110 measured Raman lines were met within 1.4%, and nine in ten within 7%; the line of largest area was the one that is measured strongest in 8 of 10 crystals (whose spectra we took from memory), and no efficiency was set against a measured one."}, "notes": ["Strongest means of largest area. Widths aren't calculated, and a narrow line may stand taller.", "Only a few kinds of bond are examined in naming a mode's motion, so it may also stretch others.", "The remaining notes are on the crystal's structure and ground state.", "r²SCAN puts Cu's and Ag's filled d levels too high, so such a compound's gap is typically 0.8 to 1.5 eV too narrow, and can close."], "caution": "Some of these results are doubtful; see the notes after them.", "values": {"lines_allowed_by_symmetry": 25, "strongest_line_cm-1": 1026, "strongest_line_percent_of_area": 23, "strongest_line_efficiency_1e-9_per_cm_per_sr": 74, "total_efficiency_1e-9_per_cm_per_sr": 330, "lines": [{"frequency_cm-1": 66, "symmetry": "Eg", "area_percent_of_strongest": 10, "kinetic_energy_and_motion": "O 84%; turns PO₄ groups"}, {"frequency_cm-1": 108, "symmetry": "Eg", "area_percent_of_strongest": 21, "kinetic_energy_and_motion": "O 53%, Zr 24%, P 22%; shifts PO₄ groups"}, {"frequency_cm-1": 126, "symmetry": "A1g", "area_percent_of_strongest": 28, "kinetic_energy_and_motion": "Zr 56%, O 33%"}, {"frequency_cm-1": 136, "symmetry": "Eg", "area_percent_of_strongest": 10, "kinetic_energy_and_motion": "O 77%, Zr 18%; turns PO₄ groups"}, {"frequency_cm-1": 151, "symmetry": "Eg", "area_percent_of_strongest": 9, "kinetic_energy_and_motion": "O 48%, Zr 29%, P 23%; shifts PO₄ groups"}, {"frequency_cm-1": 182, "symmetry": "A1g", "area_percent_of_strongest": 10, "kinetic_energy_and_motion": "O 88%; turns PO₄ groups"}, {"frequency_cm-1": 188, "symmetry": "Eg", "area_percent_of_strongest": 28, "kinetic_energy_and_motion": "O 93%; turns PO₄ groups"}, {"frequency_cm-1": 256, "symmetry": "Eg", "area_percent_of_strongest": 10, "kinetic_energy_and_motion": "O 54%, Zr 42%"}, {"frequency_cm-1": 285, "symmetry": "Eg", "area_percent_of_strongest": 18, "kinetic_energy_and_motion": "O 58%, Zr 33%"}, {"frequency_cm-1": 288, "symmetry": "A1g", "area_percent_of_strongest": 12, "kinetic_energy_and_motion": "O 65%, Zr 31%"}, {"frequency_cm-1": 317, "symmetry": "Eg", "area_percent_of_strongest": 18, "kinetic_energy_and_motion": "O 70%, Zr 22%; shifts PO₄ groups"}, {"frequency_cm-1": 404, "symmetry": "Eg", "area_percent_of_strongest": "<1", "kinetic_energy_and_motion": "O 94%; bends PO₄ groups"}, {"frequency_cm-1": 416, "symmetry": "A1g", "area_percent_of_strongest": 22, "kinetic_energy_and_motion": "O 96%; bends PO₄ groups"}, {"frequency_cm-1": 425, "symmetry": "Eg", "area_percent_of_strongest": 16, "kinetic_energy_and_motion": "O 99%; bends PO₄ groups"}, {"frequency_cm-1": 428, "symmetry": "A1g", "area_percent_of_strongest": 12, "kinetic_energy_and_motion": "O 97%; bends PO₄ groups"}, {"frequency_cm-1": 549, "symmetry": "Eg", "area_percent_of_strongest": "<1", "kinetic_energy_and_motion": "O 58%, P 42%; bends PO₄ groups"}, {"frequency_cm-1": 579, "symmetry": "Eg", "area_percent_of_strongest": "<1", "kinetic_energy_and_motion": "O 64%, P 30%; bends PO₄ groups"}, {"frequency_cm-1": 584, "symmetry": "A1g", "area_percent_of_strongest": 1, "kinetic_energy_and_motion": "O 61%, P 31%; bends PO₄ groups"}, {"frequency_cm-1": 628, "symmetry": "Eg", "area_percent_of_strongest": 6, "kinetic_energy_and_motion": "O 64%, P 33%; bends PO₄ groups"}, {"frequency_cm-1": 1000, "symmetry": "Eg", "area_percent_of_strongest": 56, "kinetic_energy_and_motion": "O 60%, P 40%; stretches P–O antisymmetrically"}, {"frequency_cm-1": 1011, "symmetry": "Eg", "area_percent_of_strongest": 27, "kinetic_energy_and_motion": "O 64%, P 36%; stretches P–O antisymmetrically"}, {"frequency_cm-1": 1026, "symmetry": "Eg", "area_percent_of_strongest": 100, "kinetic_energy_and_motion": "O 65%, P 35%; stretches P–O antisymmetrically"}, {"frequency_cm-1": 1032, "symmetry": "A1g", "area_percent_of_strongest": 7, "kinetic_energy_and_motion": "O 60%, P 40%; stretches P–O antisymmetrically"}, {"frequency_cm-1": 1055, "symmetry": "Eg", "area_percent_of_strongest": 12, "kinetic_energy_and_motion": "O 94%; stretches P–O"}, {"frequency_cm-1": 1077, "symmetry": "A1g", "area_percent_of_strongest": 5, "kinetic_energy_and_motion": "O 100%; stretches P–O symmetrically"}], "optical_modes_by_where_symmetry_allows_them": {"Raman": "8A1g + 17Eg", "infrared": "9A2u + 18Eu", "neither Raman nor infrared": "9A1u + 9A2g"}, "mean_electronic_permittivity": 3.03}, "structure": {"cell": {"a": 8.877, "c": 22.802}, "sites": [["Ag", "6b", 0, 0, 0], ["Zr", "12c", 0, 0, 0.1449], ["P", "18e", 0.2896, 0, 0.25], ["O", "36f", 0.0156, 0.1992, 0.1951], ["O", "36f", 0.0248, 0.1957, 0.9127]], "relaxed_in": "r²SCAN", "starting_structure": "a calculated one from the Materials Cloud three-dimensional crystals database, as copied in the data set Massive Atomic Diversity"}, "ground_state": {"method": "r²SCAN", "program": "dft", "energy_above_hull_meV_per_atom": 0, "magnetic_order": "none"}, "notes_on_the_results": {"notes": ["For the three strongest lines, the sites with at least 15% of the kinetic energy are: O1 (64%) and P (35%) in the Eg line at 1026 cm⁻¹; O2 (59%) and P (40%) in the Eg line at 1000 cm⁻¹; O2 (62%) and O1 (31%) in the Eg line at 188 cm⁻¹. An element's sites are numbered in the structure's order.", "The lowest frequency is too near zero to tell whether the crystal would distort, since for such a vibration a real one under 20 cm⁻¹ can't be told from an imaginary one.", "A separate calculation of its harmonic spectrum, by frozen waves, found no imaginary mode at its own wavevectors."]}, "run_times": {"this_property": ["r²SCAN DFPT Γ-point phonons, permittivity and Born charges with their ground state (36 atoms, 25 k-points, further k-points of its own for the field's response): 99 s on 16 vCPUs (AMD EPYC).", "r²SCAN DFPT Raman tensors and χ⁽²⁾ with their ground state (36 atoms, 2×2×2 k-mesh, further k-points of its own for the field's response): 85 s on 16 vCPUs (Intel Xeon).", "Together these used 49 vCPU-minutes."]}}